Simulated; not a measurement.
{"formula": "V2CrIr5", "space_group": "Pbam", "property": "orbital make-up of the electronic states", "method": {"name": "r²SCAN, with Löwdin's projections of the states", "program": "our DFT code", "known_error": "In our tests on 61 crystals, our DFT code and VASP agreed within 0.05 eV on a centre and 1 point on a share nine times in ten, but another choice of orbitals often changes a share by 10 to 60% of itself, and typically moves a centre by 0.1 eV, or by 0.3 for an early metal's d and 0.7 for a metal's p."}, "notes": ["Our DFT code projects the states on free atoms' orbitals, made orthogonal by Löwdin's method, and our own script averages over energy, so counts and shares are approximate.", "A shell's centre is the mean energy of the middle 80% of its filled states, over all its element's atoms, and its marks are the means around their 10% and 90% points. Its count includes its share of the bonds, so a formally empty shell has one too.", "Energies are from the Fermi level, and states are counted down to −12 eV, or −17 for V 3d and Cr 3d. A shell may have gaps between its marks, so its centre is a mean and needn't be a level. Weight in a distant band can pull a mark far out, and the centre too.", "Densities of states are of both spins, and are converged to about 5%, except beside narrow peaks and in dips. Those at the Fermi level are averaged over about 0.1 eV, so beside a steep edge they take in its tail.", "The rest of the states lies in shells that aren't named, such as most elements' outer s, or in no orbital, as between the atoms. Most metals' empty p shells aren't projected on, so their neighbours' counts and shares take in part of that weight.", "These states are calculated without spin–orbit coupling, which would split Ir 5d.", "The remaining notes are on the crystal's structure and ground state.", "r²SCAN puts the magnetic metals Cr, Fe and Co too low in energy beside many of their compounds, so one that has been made can seem unstable, most of all where that element is among its competing phases.", "r²SCAN can give a metal moments that are too large, or that the real one lacks, and can choose the wrong order."], "values": {"filled_shells": {"V 3d": {"electrons_per_atom": 3.8, "centre_eV": -2.66, "lower_mark_eV": -5.8, "upper_mark_eV": -0.7}, "Cr 3d": {"electrons_per_atom": 5.0, "centre_eV": -2.26, "lower_mark_eV": -5.2, "upper_mark_eV": -0.6}, "Ir 5d": {"electrons_per_atom": 7.9, "centre_eV": -3.76, "lower_mark_eV": -6.2, "upper_mark_eV": -1.2}}, "states_at_the_fermi_level_per_eV_per_atom": 0.43, "mean_states_per_eV_per_atom_in_ranges_from_the_fermi_level": {"−1.5 to 0 eV": 0.89, "−0.3 to 0 eV": 0.44, "0 to 0.3 eV": 0.65, "0 to 1.5 eV": 1.16}, "shares_at_the_fermi_level_percent": {"Ir 5d": 43, "V 3d": 38, "Cr 3d": 12, "the rest": 7}, "states_at_the_fermi_level_per_eV_per_atom_of_its_element": {"V 3d": 0.66, "Cr 3d": 0.41, "Ir 5d": 0.3}}, "structure": {"cell": {"a": 5.361, "b": 10.708, "c": 3.837}, "sites": [["V", "4g", 0.228, 0.3701, 0], ["Cr", "2b", 0, 0, 0.5], ["Ir", "2d", 0, 0.5, 0.5], ["Ir", "4g", 0.2379, 0.1221, 0], ["Ir", "4h", 0.0117, 0.7498, 0.5]], "relaxed_in": "r²SCAN", "starting_structure": "a calculated one from the Alexandria database"}, "ground_state": {"method": "r²SCAN", "program": "our DFT code", "energy_above_hull_meV_per_atom": 19, "magnetic_order": "antiferromagnetic"}, "notes_on_the_results": {"notes": ["Within 1.5 eV of the Fermi level the density of states, per eV and atom and averaged over about 0.1 eV, is highest (1.40) at +1.40 eV. Within 1.5 eV of the Fermi level it is lowest (0.42) at −0.05 eV."]}, "run_times": {"this_property": ["Our DFT code, r²SCAN single point with density of states (32 atoms, 140 k-points, 648-point k-mesh for the density of states, spin-polarised): 16 min on 16 vCPUs (Intel Xeon)."]}}